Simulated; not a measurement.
{"formula": "NaCu3Ru4O12", "space_group": "Im-3", "property": "magnetocrystalline anisotropy and orbital moments", "method": {"name": "r²SCAN with spin–orbit coupling, by second variation with a local stand-in for r²SCAN's exchange–correlation kernel in the spins' response", "program": "dft", "known_error": "On 20 ferromagnetic metals in our tests, given their measured structures and orders, it had the measured easy direction for 15 and the anisotropy constant within a factor of two for 10, but another order can reverse its sign."}, "notes": ["These values belong to the calculated collinear order, which may well not be the real one, and another order would have others.", "The finest k-mesh has 216 points, with 117 empty bands and a smearing of 0.1 eV.", "In the calculated order, spins are opposed in all of the Cu–Ru pairs at 3.20 Å and in none of the Cu–Cu pairs at 3.70 Å. The real crystal's pattern can be another.", "The remaining notes are on the crystal's structure and ground state.", "r²SCAN+U can choose the wrong magnetic order, or give one to a crystal that really has none."], "caution": "The crystal's structure or ground state is in some doubt; see the notes after the results.", "structure": {"cell": {"a": 7.396}, "sites": [["Na", "2a", 0, 0, 0], ["Cu", "6b", 0, 0.5, 0.5], ["Ru", "8c", 0.25, 0.25, 0.25], ["O", "24g", 0, 0.1776, 0.3099]], "relaxed_in": "r²SCAN+U (U = 3 eV on Cu)", "starting_structure": "a measured one from the Crystallography Open Database"}, "values": {"anisotropy_constant_MJ_per_m3": null}, "ground_state": {"method": "r²SCAN+U", "program": "dft", "energy_above_hull_meV_per_atom": 5, "magnetic_order": "ferrimagnetic"}, "notes_on_the_results": {"notes": ["None of the figures below is given as a value, since it is an oxide or a halide that comes out as a metal, which is often false and then spoils the anisotropy.", "Spin–orbit coupling is added to the collinear state by second variation. In r²SCAN the spin moments within atomic spheres are Cu −0.41, Ru 1.06, O 0.12 μB. This calculation leaves out the U, so its moments and gap differ from the ground state's. The net spin moment gives μ₀M = 0.35 T.", "Orbital moments within atomic spheres, in second variation, with the spins along a, and positive where parallel to the atom's spin: Cu 0.023; Ru 0.026; O 0.005 μB.", "The remaining notes are on the crystal's structure and ground state.", "The crystal comes out as a metal with its U, which suits insulators: a U favours moments, and an order of charges or orbitals that would open a gap can be missed.", "The ground state leaves out spin–orbit coupling, which is strong on Ru, and can change or remove the moments, and with them the order and any gap."]}, "run_times": {"this_property": ["r²SCAN single point with force-theorem magnetic anisotropy (20 atoms, 6×6×6 k-mesh, spin-polarised): 32 s on 16 vCPUs (AMD EPYC)."]}}